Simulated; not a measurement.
{"formula": "C14H19NO2", "space_group": "P2_1", "property": "Bader charges", "method": {"name": "r²SCAN+rVV10, with Bader's analysis of the density", "program": "our DFT code", "known_error": "In our tests on over 100 crystals, our DFT code's and VASP's mean charges of an element differed by 0.01 e in the median, and by about 0.3 e at most, in perchlorates, where our DFT code's match a calculation with all the electrons."}, "notes": ["Sites are numbered by element in the order of the structure's list, and are given only where an element's atoms differ by 0.05 e or more.", "A Bader charge is not an oxidation state: in a salt it's usually smaller, and in an alloy it also counts how the atoms share the space.", "Our own script averages the atoms' charges, and gives any maximum of the density on a bond between two like atoms of a non-metal or metalloid to those atoms.", "The remaining notes are on the crystal's structure and ground state.", "In a crystal of molecules, the gap in r²SCAN+rVV10 was typically 35 to 45% narrower than by G₀W₀ in our tests."], "structure": {"cell": {"a": 6.187, "b": 11.095, "c": 8.376, "beta": 89.7}, "sites": [["C", "2a", 0.0443, 0, 0.1249], ["C", "2a", 0.0461, 0.8476, 0.3561], ["C", "2a", 0.027, 0.3091, 0.3037], ["C", "2a", 0.0614, 0.9304, 0.6369], ["C", "2a", 0.0894, 0.4283, 0.7538], ["C", "2a", 0.1243, 0.5199, 0.3681], ["C", "2a", 0.1835, 0.9089, 0.4819], ["C", "2a", 0.1739, 0.2511, 0.4244], ["C", "2a", 0.226, 0.3288, 0.8379], ["C", "2a", 0.2327, 0.5146, 0.6658], ["C", "2a", 0.2461, 0.5504, 0.5125], ["C", "2a", 0.2825, 0.2412, 0.7024], ["C", "2a", 0.4224, 0.3694, 0.9318], ["C", "2a", 0.4637, 0.764, 0.9873], ["H", "2a", 0.0599, 0.5534, 0.9527], ["H", "2a", 0.1087, 0.7482, 0.7185], ["H", "2a", 0.1184, 0.3189, 0.1929], ["H", "2a", 0.1354, 0.9382, 0.0486], ["H", "2a", 0.1574, 0.0606, 0.1843], ["H", "2a", 0.1518, 0.7934, 0.2785], ["H", "2a", 0.1129, 0.2834, 0.9197], ["H", "2a", 0.1719, 0.9649, 0.7277], ["H", "2a", 0.2485, 0.993, 0.4333], ["H", "2a", 0.2793, 0.1471, 0.7407], ["H", "2a", 0.3222, 0.8516, 0.5102], ["H", "2a", 0.3478, 0.5598, 0.7436], ["H", "2a", 0.326, 0.7957, 0.9177], ["H", "2a", 0.3717, 0.6162, 0.4871], ["H", "2a", 0.3738, 0.4366, 0.021], ["H", "2a", 0.4026, 0.6988, 0.0743], ["H", "2a", 0.443, 0.2591, 0.6526], ["H", "2a", 0.4287, 0.2174, 0.0962], ["H", "2a", 0.4647, 0.9144, 0.1497], ["O", "2a", 0.1798, 0.5677, 0.242], ["O", "2a", 0.3367, 0.1943, 0.3835], ["N", "2a", 0.1204, 0.2655, 0.5795]], "relaxed_in": "r²SCAN+rVV10", "starting_structure": "a measured one from the Crystallography Open Database"}, "values": {"mean_charges_e": {"C": 0.22, "H": 0.04, "O": -1.22, "N": -1.26}, "charges_of_unlike_sites_e": {"C1": -0.05, "C2": 0.33, "C3": -0.01, "C4": 0.02, "C5": 0.06, "C6": 0.97, "C7": -0.01, "C8": 1.5, "C9": 0.03, "C10": -0.09, "C11": -0.06, "C12": 0.33, "C13": 0.02, "C14": -0.04, "H1": 0.05, "H2": 0.05, "H3": 0.05, "H4": 0.01, "H5": 0.04, "H6": 0.04, "H7": 0.0, "H8": 0.03, "H9": 0.07, "H10": 0.03, "H11": 0.02, "H12": 0.07, "H13": -0.02, "H14": 0.1, "H15": 0.02, "H16": 0.03, "H17": 0.04, "H18": 0.03, "H19": -0.01, "O1": -1.19, "O2": -1.25}, "mean_basin_volumes_Å3": {"C": 8.1, "H": 6.4, "O": 17.8, "N": 10.4}}, "ground_state": {"method": "r²SCAN+rVV10", "program": "our DFT code", "energy_above_hull_meV_per_atom": 138, "magnetic_order": "none"}, "notes_on_the_results": {"notes": ["The basins leave out 2% of the cell, where the density is under 0.001 electrons per bohr³.", "The remaining notes are on the crystal's structure and ground state.", "Its volume ends 8% smaller than in the measured structure from which it began. The calculation leaves out thermal and zero-point expansion."]}, "run_times": {"this_property": ["Our DFT code, r²SCAN+rVV10 single point with Bader charges (72 atoms, 72 k-points): 24 s on 16 vCPUs (AMD EPYC)."]}}